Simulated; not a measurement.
{"formula": "La4Mn3TiO12", "space_group": "P-1", "property": "effective masses", "method": {"name": "r²SCAN+U without spin–orbit coupling or phonons, as the bare bands' conductivity masses, averaged over each edge's carriers at 300 K", "program": "The DFT code and BoltzTraP2 26.3.1", "known_error": "We have no test on magnets, whose masses depend strongly on the functional and the U."}, "notes": ["A carrier's mass is the harmonic mean over directions.", "The distance to the next band is the least at one k-point, among the states within 0.1 eV of the edge.", "A density-of-states mass is that of one band with both spins which would hold as many carriers.", "The moments are held in their order, which a real crystal may have lost at 300 K. Another order, even of nearly the same energy, can halve or double a heavy mass.", "These masses can depend strongly on the U, and with the same U two codes differed by a quarter in one of our tests. Real carriers in such a crystal may hop as small polarons, which are left out.", "Coordinates of k are in the reciprocal axes of the conventional cell.", "The remaining notes are on the crystal's structure and ground state.", "In our tests on oxides, the gap in r²SCAN with a U missed measured ones by 0.5 eV on average, and was about as often too wide as too narrow.", "r²SCAN+U can choose the wrong magnetic order, or give one to a crystal that really has none."], "caution": "Some of these results are doubtful; see the notes after them.", "values": {"electron_mass_mₑ": 0.89, "electron_masses_by_direction_mₑ": {"at 8° from [110]": 0.52, "at 9° from the normal to the ab plane": 1.2, "at 8° from [1−10]": 1.6}, "electron_density_of_states_mass_mₑ": 0.96, "effective_density_of_conduction_states_at_300_K_per_cm3": 2.4e+19, "conduction_bottom_at": "near k = (0.29, 0.32, 0.01)", "distance_to_the_next_conduction_band_of_its_spin_eV": 0.99, "distance_to_the_conduction_bottom_of_the_other_spin_eV": 1.34, "hole_mass_mₑ": 1.3, "hole_masses_by_direction_mₑ": {"at 4° from c": 0.73, "at 21° from [110]": 2.1, "at 22° from [1−10]": 2.6}, "hole_density_of_states_mass_mₑ": 1.6, "effective_density_of_valence_states_at_300_K_per_cm3": 5.3e+19, "valence_top_at": "zone-boundary point k = (0.5, 0, −0.5)", "distance_to_the_next_valence_band_of_its_spin_eV": 0.09, "distance_to_the_valence_top_of_the_other_spin_eV": 2.12}, "structure": {"cell": {"a": 5.575, "b": 5.716, "c": 7.865, "alpha": 90.49, "beta": 90.17, "gamma": 89.68}, "sites": [["La", "2i", 0.0112, 0.5487, 0.7527], ["La", "2i", 0.4938, 0.0428, 0.7544], ["Mn", "1a", 0, 0, 0], ["Mn", "1b", 0, 0, 0.5], ["Mn", "1e", 0.5, 0.5, 0], ["Ti", "1h", 0.5, 0.5, 0.5], ["O", "2i", 0.0794, 0.0195, 0.2402], ["O", "2i", 0.2182, 0.3068, 0.5425], ["O", "2i", 0.2275, 0.3059, 0.9574], ["O", "2i", 0.282, 0.7997, 0.9577], ["O", "2i", 0.3074, 0.7824, 0.546], ["O", "2i", 0.4154, 0.5214, 0.2555]], "relaxed_in": "r²SCAN+U (U = 1.7 eV on Mn and 1.4 eV on Ti)", "starting_structure": "a guess, made by putting other elements into another crystal's structure, and relaxing or resizing it with learned potentials"}, "ground_state": {"method": "r²SCAN+U", "program": "dft", "energy_above_hull_meV_per_atom": 0, "magnetic_order": "ferromagnetic"}, "notes_on_the_results": {"notes": ["The gap of these bands, 0.45 eV, is well under HSE06's, 1.39, but HSE06 can overstate the gaps of such compounds, so either may be the nearer.", "The real crystal may be a metal, without these band edges."]}, "run_times": {"this_property": ["r²SCAN+U single point with band energies, 6 runs (20 atoms, 192 k-points, spin-polarised): from 39 s (bands at 1 k-point) to 1.9 min (bands at 320 k-points) on 16 vCPUs (AMD EPYC), summing to 6.2 min.", "BoltzTraP2, band interpolation and Boltzmann transport (20 atoms, 4 bands, 620 irreducible k-points): 8 s on 4 vCPUs (AMD EPYC).", "Together these used 1.7 vCPU-hours."]}}